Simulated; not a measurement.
{"formula": "K2SO4", "space_group": "Pnma", "property": "the elastic constants, and the bulk, shear and Young's moduli", "method": {"name": "small strains, starting from the crystal as relaxed in rev-vdW-DF2", "program": "VASP 6.6.1", "run_in": "rev-vdW-DF2", "as_run": ["VASP strained the relaxed crystal, in rev-vdW-DF2."], "in_general": "The cell is strained slightly along each independent direction, its atoms are relaxed, and the elastic constants are read from the stresses, in the ground state's own method and magnetic order. The moduli are Hill's means for a dense polycrystal at 0 K. They say how a perfect crystal gives at first, and nothing of when it yields or breaks. Our DFT code, VASP or ABINIT gives the forces and stresses, and our own scripts fit the constants to them. Outside our DFT code they also relax the atoms, and they correct VASP's stress for its cutoff."}, "notes": ["VASP strained the relaxed crystal, in rev-vdW-DF2."], "values": {"bulk_modulus_in_GPa": 34, "shear_modulus_in_GPa": 19, "Young's_modulus_in_GPa": 47}, "structure": {"cell": {"a": 7.454, "b": 5.743, "c": 10.046}, "sites": [["K", "4c", 0.0115, 0.25, 0.2012], ["K", "4c", 0.3299, 0.25, 0.9106], ["S", "4c", 0.2674, 0.25, 0.5798], ["O", "4c", 0.2003, 0.25, 0.4388], ["O", "4c", 0.4672, 0.25, 0.5831], ["O", "8d", 0.1972, 0.0371, 0.6487]], "relaxed_in": "rev-vdW-DF2", "starting_structure": "a measured one from the Crystallography Open Database"}, "notes_on_the_results": {"notes": ["Elastic constants in GPa (atoms relaxed under strains of about 1%, x along a and y in the plane of a and b): C₁₁ = 64.6, C₁₂ = 22.3, C₁₃ = 20.8, C₂₂ = 56.5, C₂₃ = 19.2, C₃₃ = 60.9, C₄₄ = 13.3, C₅₅ = 21.1, C₆₆ = 20.7.", "A polycrystal, by Hill's mean: bulk modulus 34.0 GPa, shear modulus 18.7 GPa, Young's modulus 47.4 GPa, Poisson's ratio 0.27."]}, "run_times": {"this_calculation": ["The learned potential PET-OMat, finite-difference Hessian to precondition DFT's relaxation, 7 runs (28 atoms): 11 to 13 s each on 4 vCPUs (Intel Xeon), summing to 80 s.", "VASP, rev-vdW-DF2 relaxation in a fixed cell for the elastic constants, 7 runs (28 atoms, 54 k-points): from 5.0 min (2 steps) to 11 min (5 steps) on 32 vCPUs, summing to 57 min.", "Together these used 30 vCPU-hours."]}}